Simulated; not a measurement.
{"formula": "TiPtSn", "space_group": "F-43m", "property": "relaxed structure and ground state", "method": {"name": "RPBE", "program": "dft", "in_general": "The crystal is relaxed with density functional theory in a plane-wave PAW code, using RPBE, a GGA functional, with spin. DFT starts from a learned potential's guess (PET-MAD or PET-OMat) where that lies near the starting structure, and from the starting structure too where the guess goes far. A few collinear magnetic orders are tried wherever a moment survives, and the relaxation keeps the starting symmetry unless such an order lowers it. All this is at 0 K, for perfectly ordered crystals, without zero-point energy, spin–orbit coupling, a Hubbard U or long-range dispersion forces."}, "values": {"volume_Å3_per_atom": 20.56, "density_g_per_cm3": 9.73, "formation_energy_eV_per_atom": -0.805, "band_gap_eV": 0.77, "least_direct_gap_eV": 1.41, "magnetic_order": "none"}, "structure": {"cell": {"a": 6.272}, "sites": [["Ti", "4a", 0, 0, 0], ["Pt", "4c", 0.25, 0.25, 0.25], ["Sn", "4b", 0.5, 0.5, 0.5]], "relaxed_in": "RPBE", "starting_structure": "a measured one from the Crystallography Open Database", "before_relaxation": {"space_group": "F-43m", "cell": {"a": 6.16}, "sites": [["Ti", "4a", 0, 0, 0], ["Pt", "4c", 0.25, 0.25, 0.25], ["Sn", "4b", 0.5, 0.5, 0.5]]}}, "measured": ["Measured at an unlisted temperature: a = 6.160 Å (Palstra et al., Journal of Magnetism and Magnetic Materials 67, 331, 1987; COD 1522660). The relaxed volume is 5.5% larger."], "notes_on_the_results": {"notes": ["Relaxed TiPtSn: space group F-43m, 3 atoms in the primitive cell, 20.56 Å³ per atom, 9.73 g/cm³", "Neighbours: Ti has 4 Pt at 2.72 Å and 6 Sn at 3.14 Å. Pt has 4 Sn at 2.72 Å and 4 Ti at 2.72 Å. Sn has 4 Pt at 2.72 Å and 6 Ti at 3.14 Å.", "Formation energy: −0.805 eV per atom, from hcp Ti (space group P6_3/mmc), fcc Pt (space group Fm-3m) and grey Sn (space group Fd-3m).", "Magnetism: no moments survive from a start with parallel spins.", "Band gap (RPBE): 0.77 eV, indirect, from Γ to X. The least direct gap is 1.41 eV, at a point near k = (0.27, 0.27, 0). Here k is in the reciprocal axes of the conventional cell."]}, "run_times": {"this_calculation": ["RPBE single point, 3 runs (3 atoms): from 5 s (864 k-points) to 7 s (6×6×6 k-mesh, spin-polarised) on 4 vCPUs (Intel Xeon), summing to 17 s.", "RPBE relaxation (3 atoms, 7×7×7 k-mesh, 4 steps): 6 s on 4 vCPUs (Intel Xeon).", "RPBE single point with band energies, 3 runs (3 atoms, 7×7×7 k-mesh): from 5 s (bands at 12 k-points) to 6 s (bands at 73 k-points) on 4 vCPUs (Intel Xeon), summing to 16 s.", "Together these used 2.6 vCPU-minutes."]}}